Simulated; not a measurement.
{"formula": "SiO2", "space_group": "Ima2", "property": "effective masses", "method": {"name": "r²SCAN without spin–orbit coupling or phonons, as the bare bands' conductivity masses, averaged over each edge's carriers at 300 K", "program": "The DFT code and BoltzTraP2 26.3.1", "known_error": "We have no test on bands as narrow as its holes', whose masses depend strongly on the functional, and whose real carriers often hop as small polarons, while in our tests the electrons' masses of 12 semiconductors were 8% off HSE06's."}, "notes": ["A carrier's mass is the harmonic mean over directions.", "The distance to the next band is the least at one k-point, among the states within 0.1 eV of the edge.", "Coordinates of k are in the reciprocal axes of the conventional cell.", "The remaining notes are on the crystal's structure and ground state.", "The gap in r²SCAN is typically 20 to 30% too narrow, by our tests."], "caution": "The crystal's structure or ground state is in some doubt; see the notes after the results.", "structure": {"cell": {"a": 9.828, "b": 8.548, "c": 5.101}, "sites": [["Si", "8c", 0.0918, 0.1503, 0], ["O", "4a", 0, 0, 0.0624], ["O", "4b", 0.25, 0.1011, 0.0232], ["O", "8c", 0.0583, 0.213, 0.7089]], "relaxed_in": "r²SCAN", "starting_structure": "a calculated one from the Alexandria database"}, "values": {"electron_mass_mₑ": 0.62, "electron_masses_by_direction_mₑ": {"along c": 0.59, "along a": 0.62, "along b": 0.63}, "electron_density_of_states_mass_mₑ": 0.61, "effective_density_of_conduction_states_at_300_K_per_cm3": 1.2e+19, "conduction_bottom_at": "Γ", "distance_to_the_next_conduction_band_eV": 2.91, "hole_mass_mₑ": 5.3, "hole_masses_by_direction_mₑ": {"along a": 2.4, "along b": 13, "along c": 16}, "hole_density_of_states_mass_mₑ": 14, "effective_density_of_valence_states_at_300_K_per_cm3": 1.3e+21, "valence_top_at": "zone-boundary point k = (0, 0.5, 0.5)", "distance_to_the_next_valence_band_eV": 0.0}, "measured": ["Measured on SiO2 (amorphous): electron mass 0.5 m_e (film, tunnelling effective mass, thermally grown thin oxide, Fowler-Nordheim tunnelling)."], "ground_state": {"method": "r²SCAN", "program": "dft", "energy_above_hull_meV_per_atom": 17, "magnetic_order": "none"}, "notes_on_the_results": {"notes": ["The remaining notes are on the crystal's structure and ground state.", "The crystal lies 17 meV per atom above another structure of this formula, a measured one (COD 9005017) in space group P3_221."]}, "run_times": {"this_property": ["r²SCAN single point with band energies, 3 runs (12 atoms, 45 k-points): from 15 s (bands at 1 k-point) to 24 s (bands at 54 k-points) on 4 vCPUs (Intel Xeon), summing to 55 s.", "r²SCAN single point with band energies, 4 runs (12 atoms, 45 k-points): from 10 s (bands at 290 k-points) to 15 s (bands at 320 k-points) on 16 vCPUs, summing to 54 s.", "BoltzTraP2, band interpolation and Boltzmann transport (12 atoms, 5 bands, 569 irreducible k-points): 19 s on 4 vCPUs (Intel Xeon).", "Together these used 19 vCPU-minutes."]}}